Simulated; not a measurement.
{"formula": "Sr5InGe2", "space_group": "I4/mcm", "property": "surface energy and work function", "of": {"face": "(1 0 1)", "termination": "half a plane of In, with Sr at 0.45 Å beneath it as cut"}, "method": {"name": "r²SCAN on a slab", "program": "dft", "known_error": "In our r²SCAN tests on four faces of Fe and Ni, work functions were 0.25 to 1.0 eV too low, and Fe's mean surface energy matched measurement; other magnets' are untested."}, "notes": ["The slab was started in the crystal's magnetic order, and no other was tried at the face.", "The surface stress is rough: in our test on one face of a metal, it went from 0.8 to 1.9 N/m with the mesh and the thickness.", "The moments are sizes, for each element's outermost atoms, however deep those lie. Each is within a sphere whose radius is about 0.4 of its atom's shortest bond, so a change in that bond at the face changes the value by that alone.", "The cut leaves half of one plane on each side, and a face that ends in a whole plane can have very different values.", "The slab is bare and stoichiometric. A learned potential (PET-OMat) chose its cut and starting positions, from which r²SCAN relaxed it. A reconstruction may have been missed, and no other thickness was tried."], "caution": "The crystal's structure or ground state is in some doubt; see the notes after the results.", "structure": {"cell": {"a": 8.318, "c": 16.331}, "sites": [["Sr", "4c", 0, 0, 0], ["Sr", "16l", 0.1755, 0.6755, 0.1346], ["In", "4a", 0, 0, 0.25], ["Ge", "8h", 0.3881, 0.8881, 0]], "relaxed_in": "r²SCAN", "starting_structure": "a calculated one from the Alexandria database", "slab": {"atoms": 64, "thickness_A": 14.8, "surface_cell": {"a": 8.32, "b": 18.33, "gamma": 90.0}}}, "values": {"surface_energy_J_per_m2": 0.72, "work_function_eV": 2.89, "tensile_surface_stress_averaged_over_directions_N_per_m": 0.0, "outer_atoms_move_out_from_slab_middle_A": {"In": -0.36}, "moment_within_spheres_of_topmost_atoms_μB": {"In": 0.62}, "their_moment_within_spheres_in_the_crystal_μB": {"In": 0.38}}, "ground_state": {"method": "r²SCAN", "program": "dft", "energy_above_hull_meV_per_atom": 18, "magnetic_order": "antiferromagnetic"}, "notes_on_the_results": {"notes": ["The cut breaks 10.5 Sr–Ge (3.29 to 3.36 Å), 7.9 Sr–Sr (3.77 to 4.13 Å) and 6.6 Sr–In (3.60 to 4.08 Å) bonds per nm², for the two new faces together.", "Another cut of this face gives 0.71 J/m².", "The remaining notes are on the crystal's structure and ground state.", "DFT often gives a metal weak moments that the real one lacks, so this one's may not be real."]}, "run_times": {"this_property": ["The learned potential PET-OMat, first guess at the structure, which DFT may not use (32 atoms): 8 s on 4 vCPUs (AMD EPYC).", "The learned potential PET-OMat, screening and relaxations of candidate slabs, 3 runs (at most 96 atoms): from 59 s (1 face) to 3.5 min (10 faces) on 16 vCPUs, summing to 5.5 min.", "r²SCAN relaxation in a fixed cell, 4 runs (spin-polarised, cell with vacuum): from 57 s (32 atoms, 25 k-points, 5 steps) to 19 min (64 atoms, 10 k-points, 6 steps) on 16 vCPUs, summing to 33 min.", "r²SCAN relaxation in a fixed cell, 3 runs (96 atoms, 8 k-points, spin-polarised, cell with vacuum): from 8.7 min (6 steps) to 18 min (5 steps) on 32 vCPUs (Intel Xeon), summing to 44 min.", "r²SCAN single point, 8 runs (spin-polarised): from 91 s (32 atoms, 189 k-points) to 25 min (96 atoms, 15 k-points, cell with vacuum) on 16 vCPUs, summing to 73 min.", "r²SCAN single point (96 atoms, 15 k-points, spin-polarised, cell with vacuum): 10 min on 32 vCPUs (Intel Xeon).", "Together these used 59 vCPU-hours.", "These runs were for 6 cuts of its faces together."]}}